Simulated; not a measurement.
{"formula": "Ba3Ir4In4", "space_group": "I-43m", "property": "plasma frequency and Fermi velocity", "method": {"name": "r²SCAN", "program": "The DFT code and BoltzTraP2 26.3.1", "known_error": "In our tests on 28 metals, its plasma frequencies missed the measured ones by 13% in the median and were mostly too high, most of all in the magnets Fe and FeSn, at 1.7 and 2.6 times the measured."}, "notes": ["BoltzTraP2 interpolated the bands from 511 irreducible k-points. The sums over the Fermi surface are at 300 K, without spin–orbit coupling. The plasma frequency is Drude's, unscreened. All electrons are taken to have one mean free path λ, which isn't calculated. Correlations that make electrons heavier are left out."], "values": {"plasma_frequency_eV": 2.59, "rms_fermi_velocity_1e5_m_per_s": 2.68, "resistivity_times_mean_free_path_1e-16_ohm_m2": 22.1}, "structure": {"cell": {"a": 8.29}, "sites": [["Ba", "6b", 0, 0.5, 0.5], ["Ir", "8c", 0.1156, 0.1156, 0.1156], ["In", "8c", 0.2998, 0.2998, 0.2998]], "relaxed_in": "r²SCAN", "starting_structure": "a calculated one, made by putting other elements into a structure from the Materials Project or the Crystallography Open Database and relaxing it with the learned potential PET-OMat"}, "ground_state": {"method": "r²SCAN", "program": "dft", "energy_above_hull_meV_per_atom": 39, "magnetic_order": "none"}, "notes_on_the_results": {"notes": ["On their own k-mesh, these sums have 0.93 states per eV and atom at the Fermi level."]}, "run_times": {"this_property": ["r²SCAN single point with band energies, 2 runs (11 atoms, 6×6×6 k-mesh): 20 s (bands at 20 k-points) and 26 s (bands at 35 k-points) on 4 vCPUs (AMD EPYC).", "r²SCAN single point with band energies, 7 runs (11 atoms, 6×6×6 k-mesh): from 13 s (bands at 84 k-points) to 46 s (bands at 320 k-points) on 16 vCPUs (AMD EPYC), summing to 3.9 min.", "BoltzTraP2, band interpolation and Boltzmann transport, 5 runs (11 atoms, 5 bands): from 2 s (20 irreducible k-points) to 7 s (511 irreducible k-points) on 4 vCPUs (AMD EPYC), summing to 17 s.", "Together these used 67 vCPU-minutes."]}}